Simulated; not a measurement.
{"material": "TiSe on GaN(10-10)", "family": "contacts to nitride semiconductors", "design": {"semiconductor": "GaN", "face": "(10-10)", "contact": "TiSe"}, "name": "TiSe on GaN(10-10)", "semiconductor": "GaN", "semiconductor_face": "(10-10)", "contact": "TiSe", "contact_structure": "relaxed from COD 1538229", "contact_space_group": "Pnma", "spin": "none, so any magnetic order is left out", "terminating_element": null, "segregated_element": null, "method": "Periodic cells of alternating semiconductor and contact, each with two interfaces and its own orientation of the contact, which takes the strain. The learned potential PET-MAD chose each cell's endings and arrangement. Our DFT code then relaxed all but the semiconductor's middle in r²SCAN (PAW, 480 eV). A barrier joins r²SCAN's Fermi level to the bulk's HSE06 band edges through the electrostatic potential in that middle, with spin–orbit coupling in the valence edge. It and the interface energy are means of the cell's two interfaces. The interface energy is against the bulk semiconductor and the strained contact, whose strain energy is the learned potential's, at the chemical potentials given, and against the pure element for any added atoms. A relaxation has settled once its forces are under 0.12 eV/Å and the next step promises under 0.03 eV, or once they are under 0.35 eV/Å and two steps have gained under 0.03 eV.", "check_against_measurements": {"summary": "This method failed its comparison with measurements on such contacts. Against published electron barriers of 13 contacts on GaN and AlN, it was 1.16 eV off (root mean square), though studies of n-type and p-type layers differ by more than that among themselves. Within one study, the difference between two contacts was 1.00 eV off, which is worse than the 0.42 eV of predicting none. AlGaN₂, BN, most compounds and interface energies are unchecked. That comparison came before the search was made to favour stoichiometric faces, and a rerun of most of its cases was still worse than predicting none. The calculated gaps of GaN and AlN are 3.15 and 5.61 eV, against a measured 3.43 (Liu et al., MRS Proceedings) and 6.02 (Physical Review B 82, 075208, 2010). So these values are this method's, and aren't known to be a real contact's.", "properties": {}}, "notes": ["every interface is clean and at 0 K; the search lets the outer 3 to 4 Å of each crystal mix, which for a reactive metal can take up most or all of the contact, as that may be only 11 Å thick", "the search is short and can miss the lowest arrangement, and the barriers have no image lowering or band bending", "the k-mesh is shifted to leave out the zone's centre, so states at a band's very edge aren't sampled; a negative barrier means that the Fermi level lies in the band, and its size is rough", "VASP supplied the band edges' small steps from the k-mesh to the true extrema, and the spin–orbit shift"], "caution": "Some of these results are doubtful; see the notes after them.", "electron_barrier_eV": 0.66, "hole_barrier_eV": 2.49, "hse06_band_gap_eV": 3.15, "interface_energy_J_per_m2": 0.11, "values_are": "means over the cells", "cells_without_a_result": 0, "barrier_standard_error_eV": 0.19, "barrier_standard_error_is": "from the 0.27 eV by which such a contact's cells usually scatter", "chemical_potentials_against_the_elements_eV": {"Ga": -0.65, "N": -0.65, "Ti": -1.27, "Se": -1.27}, "cells": [{"contact_face": "(100)", "contact_strains_percent": [2.2, -0.4], "area_angstrom2": 66.2, "formula": "Ga64N70Se24Ti26", "electron_barrier_eV": 0.72, "hole_barrier_eV": 2.43, "interface_energy_J_per_m2": 0.15, "k_mesh": [4, 4, 1], "largest_force_eV_per_angstrom": 0.117, "relaxation_settled": true, "thickest_mixed_layer_angstrom": 0.0, "contact_atoms": 50, "contact_atoms_over_3.6_angstrom_from_the_semiconductors": 31, "structure_from_the_learned_potential": {"lattice_angstrom": [[6.377, 0.0, 0.0], [0.0, 10.388, 0.0], [-1.297, 3.323, 37.303]], "species": ["Ti", "Ti", "Ti", "Ti", "Ti", "Ti", "Se", "Se", "Se", "Se", "Se", "Se", "Ti", "Ti", "Ti", "Ti", "N", "N", "N", "N", "N", "N", "N", "N", "Ga", "Ga", "Ga", "Ga", "Ga", "Ga", "Ga", "Ga", "N", "N", "N", "N", "N", "N", "N", "N", "Ga", "Ga", "Ga", "Ga", "Ga", "N", "Ga", "N", "Ga", "N", "Ga", "N", "Ga", "N", "Ga", "N", "Ga", "N", "Ga", "N", "Ga", "N", "Ga", "N", "Ga", "N", "Ga", "N", "Ga", "N", "Ga", "N", "Ga", "N", "Ga", "N", "Ga", "N", "Ga", "N", "Ga", "N", "Ga", "N", "Ga", "N", "Ga", "N", "Ga", "N", "Ga", "N", "Ga", "N", "Ga", "N", "Ga", "N", "Ga", "N", "Ga", "N", "Ga", "N", "Ga", "N", "Ga", "N", "Ga", "Ga", "Ga", "Ga", "N", "N", "N", "N", "N", "N", "N", "Ga", "Ga", "Ga", "N", "Ga", "Ga", "Ga", "Ga", "N", "Ga", "N", "N", "N", "N", "N", "Ga", "Ga", "N", "N", "Ga", "Ga", "Ga", "Ga", "Ga", "Ga", "N", "N", "N", "N", "N", "N", "Ti", "Ti", "Ti", "Ti", "Se", "Se", "Se", "Se", "Se", "Se", "Ti", "Ti", "Ti", "Ti", "Ti", "Ti", "Se", "Se", "Se", "Se", "Se", "Se", "Ti", "Ti", "Ti", "Ti", "Ti", "Ti", "Se", "Se", "Se", "Se", "Se", "Se"], "cartesian_positions_angstrom": [[5.515, 6.085, -14.076], [1.802, 0.888, -14.048], [1.834, 4.314, -14.04], [5.524, 9.536, -14.038], [1.834, 7.83, -14.015], [5.515, 2.606, -14.037], [3.176, 2.587, -12.788], [-0.075, 7.775, -12.444], [3.139, 9.615, -12.606], [-0.078, 4.379, -12.402], [3.108, 6.018, -12.518], [-0.08, 0.872, -12.319], [4.793, 10.386, -10.262], [4.791, 5.22, -10.282], [1.604, 5.184, -10.304], [1.605, 10.418, -10.276], [4.78, 3.476, -9.851], [4.777, 8.645, -9.846], [1.594, 3.439, -9.876], [1.59, 8.678, -9.851], [6.387, 5.894, -9.301], [3.196, 0.711, -9.299], [6.376, 0.687, -9.226], [3.18, 5.89, -9.263], [3.191, 2.673, -9.175], [6.373, 2.659, -9.156], [0.005, 7.86, -9.163], [3.176, 7.853, -9.163], [6.379, 5.189, -7.365], [6.378, 10.376, -7.349], [3.189, 10.38, -7.358], [3.188, 5.187, -7.367], [6.377, 3.238, -7.318], [3.188, 3.232, -7.324], [6.377, 8.423, -7.316], [3.186, 8.43, -7.319], [1.597, 0.639, -6.461], [1.594, 5.832, -6.465], [4.78, 0.639, -6.461], [4.783, 5.832, -6.468], [1.596, 2.599, -6.413], [4.782, 2.599, -6.413], [1.594, 7.79, -6.409], [4.782, 7.79, -6.413], [4.782, 0.0, -4.591], [4.782, 8.433, -4.596], [4.783, 5.195, -4.595], [4.782, 3.24, -4.596], [1.596, 0.001, -4.591], [1.594, 8.434, -4.593], [1.594, 5.195, -4.594], [1.594, 3.24, -4.595], [3.188, 7.792, -3.682], [3.188, 5.836, -3.682], [3.188, 2.599, -3.682], [3.188, 0.642, -3.682], [6.377, 7.792, -3.682], [6.377, 5.836, -3.682], [6.377, 2.599, -3.682], [6.377, 0.642, -3.682], [6.377, 0.002, -1.841], [6.377, 8.433, -1.841], [6.377, 5.196, -1.841], [6.377, 3.239, -1.841], [3.188, 0.002, -1.841], [3.188, 8.433, -1.841], [3.188, 5.196, -1.841], [3.188, 3.239, -1.841], [4.783, 7.792, -0.92], [4.783, 5.836, -0.92], [4.783, 2.599, -0.92], [4.783, 0.642, -0.92], [1.594, 7.792, -0.92], [1.594, 5.836, -0.92], [1.594, 2.599, -0.92], [1.594, 0.642, -0.92], [1.594, 0.002, 0.92], [1.594, 8.433, 0.92], [1.594, 5.196, 0.92], [1.594, 3.239, 0.92], [4.783, 0.002, 0.92], [4.783, 8.433, 0.92], [4.783, 5.196, 0.92], [4.783, 3.239, 0.92], [6.377, 7.792, 1.841], [6.377, 5.836, 1.841], [6.377, 2.599, 1.841], [6.377, 0.642, 1.841], [3.188, 7.792, 1.841], [3.188, 5.836, 1.841], [3.188, 2.599, 1.841], [3.188, 0.642, 1.841], [3.188, 0.002, 3.682], [3.188, 8.433, 3.682], [3.188, 5.196, 3.682], [3.188, 3.239, 3.682], [6.377, 0.002, 3.682], [6.377, 8.433, 3.682], [6.377, 5.196, 3.682], [6.377, 3.239, 3.682], [1.595, 7.795, 4.59], [1.595, 5.839, 4.595], [1.594, 2.598, 4.593], [1.592, 0.642, 4.605], [4.783, 7.795, 4.59], [4.781, 5.839, 4.595], [4.784, 2.598, 4.594], [4.784, 0.643, 4.605], [4.779, 5.194, 6.412], [1.598, 5.194, 6.412], [4.788, 10.392, 6.433], [1.588, 10.391, 6.433], [1.596, 8.435, 6.446], [4.78, 8.435, 6.445], [1.591, 3.238, 6.453], [4.785, 3.238, 6.454], [6.376, 5.84, 7.317], [3.187, 0.643, 7.343], [3.188, 5.83, 7.347], [6.376, 7.799, 7.337], [3.189, 7.785, 7.339], [3.188, 2.595, 7.346], [6.376, 0.634, 7.383], [0.001, 2.583, 7.355], [6.377, 5.178, 9.105], [3.188, 10.396, 9.157], [3.19, 5.187, 9.168], [6.374, 8.45, 9.212], [6.375, 10.411, 9.234], [3.189, 8.435, 9.214], [3.186, 3.238, 9.227], [0.001, 3.221, 9.243], [4.797, 5.844, 10.033], [1.581, 5.846, 10.029], [1.585, 7.796, 10.068], [4.79, 7.792, 10.074], [4.748, 0.626, 10.122], [1.626, 0.624, 10.125], [4.764, 2.575, 10.119], [1.612, 2.572, 10.121], [5.076, 5.37, 11.867], [1.304, 5.384, 11.864], [4.557, 10.402, 11.997], [1.814, 10.402, 12.002], [4.782, 3.32, 12.03], [1.596, 3.318, 12.047], [1.586, 8.268, 12.049], [4.792, 8.26, 12.056], [6.373, 0.7, 12.528], [3.183, 5.659, 12.675], [6.362, 2.468, 12.841], [3.177, 7.59, 12.926], [3.176, 3.777, 13.044], [6.369, 7.737, 13.106], [6.04, 5.969, 15.047], [6.058, 9.377, 15.108], [2.84, 0.747, 15.498], [6.098, 2.483, 15.311], [2.864, 7.68, 15.441], [2.848, 4.179, 15.539], [0.523, 0.63, 16.824], [0.483, 7.637, 16.786], [0.468, 4.362, 16.808], [4.208, 9.447, 16.812], [4.265, 5.952, 16.822], [4.145, 2.39, 16.881], [1.789, 2.485, 18.298], [1.854, 5.958, 18.281], [1.843, 9.363, 18.304], [5.048, 0.717, 18.629], [5.024, 4.212, 18.601], [5.037, 7.677, 18.597], [1.079, 0.735, 20.034], [1.064, 4.223, 20.036], [1.072, 7.657, 20.049], [3.647, 2.466, 20.036], [3.655, 5.943, 20.054], [3.664, 9.39, 20.063], [6.081, 2.468, 21.492], [6.058, 5.94, 21.476], [6.1, 9.403, 21.51], [2.877, 0.745, 21.804], [2.903, 4.196, 21.775], [2.898, 7.669, 21.795]]}, "structure_relaxed_in_r2scan": {"lattice_angstrom": [[6.377, 0.0, 0.0], [0.0, 10.388, 0.0], [-1.345, 3.28, 37.237]], "species": ["Ti", "Ti", "Ti", "Ti", "Ti", "Ti", "Se", "Se", "Se", "Se", "Se", "Se", "Ti", "Ti", "Ti", "Ti", "N", "N", "N", "N", "N", "N", "N", "N", "Ga", "Ga", "Ga", "Ga", "Ga", "Ga", "Ga", "Ga", "N", "N", "N", "N", "N", "N", "N", "N", "Ga", "Ga", "Ga", "Ga", "Ga", "N", "Ga", "N", "Ga", "N", "Ga", "N", "Ga", "N", "Ga", "N", "Ga", "N", "Ga", "N", "Ga", "N", "Ga", "N", "Ga", "N", "Ga", "N", "Ga", "N", "Ga", "N", "Ga", "N", "Ga", "N", "Ga", "N", "Ga", "N", "Ga", "N", "Ga", "N", "Ga", "N", "Ga", "N", "Ga", "N", "Ga", "N", "Ga", "N", "Ga", "N", "Ga", "N", "Ga", "N", "Ga", "N", "Ga", "N", "Ga", "N", "Ga", "N", "Ga", "Ga", "Ga", "Ga", "N", "N", "N", "N", "N", "N", "N", "Ga", "Ga", "Ga", "N", "Ga", "Ga", "Ga", "Ga", "N", "Ga", "N", "N", "N", "N", "N", "Ga", "Ga", "N", "N", "Ga", "Ga", "Ga", "Ga", "Ga", "Ga", "N", "N", "N", "N", "N", "N", "Ti", "Ti", "Ti", "Ti", "Se", "Se", "Se", "Se", "Se", "Se", "Ti", "Ti", "Ti", "Ti", "Ti", "Ti", "Se", "Se", "Se", "Se", "Se", "Se", "Ti", "Ti", "Ti", "Ti", "Ti", "Ti", "Se", "Se", "Se", "Se", "Se", "Se"], "cartesian_positions_angstrom": [[5.596, 6.119, -14.033], [1.819, 0.903, -13.994], [1.854, 4.249, -13.977], [5.622, 9.459, -13.972], [1.843, 7.837, -13.959], [5.645, 2.605, -13.989], [3.23, 2.569, -12.728], [-0.022, 7.732, -12.333], [3.16, 9.622, -12.514], [-0.051, 4.402, -12.34], [3.137, 5.993, -12.454], [-0.041, 0.852, -12.261], [4.772, 10.38, -10.291], [4.784, 5.231, -10.296], [1.586, 5.189, -10.321], [1.611, 10.412, -10.294], [4.772, 3.501, -9.833], [4.771, 8.669, -9.799], [1.589, 3.464, -9.845], [1.586, 8.699, -9.804], [6.379, 5.901, -9.28], [3.19, 0.717, -9.288], [6.367, 0.694, -9.221], [3.178, 5.894, -9.244], [3.186, 2.681, -9.177], [6.364, 2.659, -9.162], [-0.001, 7.864, -9.16], [3.171, 7.852, -9.153], [6.375, 5.196, -7.388], [6.374, 10.386, -7.376], [3.186, 10.389, -7.385], [3.184, 5.195, -7.384], [6.372, 3.248, -7.306], [3.184, 3.244, -7.308], [6.373, 8.436, -7.294], [3.182, 8.441, -7.296], [1.596, 0.647, -6.458], [1.59, 5.84, -6.459], [4.776, 0.647, -6.456], [4.782, 5.839, -6.461], [1.591, 2.605, -6.423], [4.778, 2.605, -6.421], [1.59, 7.798, -6.414], [4.779, 7.798, -6.417], [4.781, 0.002, -4.607], [4.782, 8.436, -4.581], [4.783, 5.196, -4.609], [4.782, 3.242, -4.584], [1.596, 0.003, -4.608], [1.594, 8.436, -4.58], [1.593, 5.195, -4.608], [1.594, 3.241, -4.585], [3.188, 7.792, -3.682], [3.188, 5.836, -3.682], [3.188, 2.599, -3.682], [3.188, 0.642, -3.682], [6.377, 7.792, -3.682], [6.377, 5.836, -3.682], [6.377, 2.599, -3.682], [6.377, 0.642, -3.682], [6.377, 0.002, -1.841], [6.377, 8.433, -1.841], [6.377, 5.196, -1.841], [6.377, 3.239, -1.841], [3.188, 0.002, -1.841], [3.188, 8.433, -1.841], [3.188, 5.196, -1.841], [3.188, 3.239, -1.841], [4.783, 7.792, -0.92], [4.783, 5.836, -0.92], [4.783, 2.599, -0.92], [4.783, 0.642, -0.92], [1.594, 7.792, -0.92], [1.594, 5.836, -0.92], [1.594, 2.599, -0.92], [1.594, 0.642, -0.92], [1.594, 0.002, 0.92], [1.594, 8.433, 0.92], [1.594, 5.196, 0.92], [1.594, 3.239, 0.92], [4.783, 0.002, 0.92], [4.783, 8.433, 0.92], [4.783, 5.196, 0.92], [4.783, 3.239, 0.92], [6.377, 7.792, 1.841], [6.377, 5.836, 1.841], [6.377, 2.599, 1.841], [6.377, 0.642, 1.841], [3.188, 7.792, 1.841], [3.188, 5.836, 1.841], [3.188, 2.599, 1.841], [3.188, 0.642, 1.841], [3.188, 0.002, 3.682], [3.188, 8.433, 3.682], [3.188, 5.196, 3.682], [3.188, 3.239, 3.682], [6.377, 0.002, 3.682], [6.377, 8.433, 3.682], [6.377, 5.196, 3.682], [6.377, 3.239, 3.682], [1.594, 7.796, 4.601], [1.595, 5.841, 4.586], [1.594, 2.6, 4.604], [1.592, 0.645, 4.594], [4.783, 7.796, 4.602], [4.782, 5.84, 4.59], [4.783, 2.601, 4.606], [4.784, 0.645, 4.595], [4.779, 5.206, 6.43], [1.599, 5.206, 6.423], [4.788, 10.402, 6.439], [1.59, 10.402, 6.438], [1.593, 8.445, 6.439], [4.781, 8.444, 6.441], [1.594, 3.249, 6.445], [4.787, 3.249, 6.448], [6.381, 5.855, 7.314], [3.189, 0.661, 7.327], [3.185, 5.844, 7.34], [6.376, 7.813, 7.362], [3.186, 7.799, 7.357], [3.19, 2.611, 7.365], [6.378, 0.651, 7.363], [0.004, 2.601, 7.372], [6.384, 5.209, 9.136], [3.188, 10.423, 9.165], [3.184, 5.212, 9.195], [6.374, 8.474, 9.209], [6.38, 10.432, 9.237], [3.182, 8.463, 9.195], [3.193, 3.257, 9.218], [0.008, 3.25, 9.223], [4.794, 5.872, 10.004], [1.583, 5.87, 10.048], [1.589, 7.819, 10.098], [4.778, 7.816, 10.101], [4.755, 0.654, 10.093], [1.626, 0.665, 10.096], [4.777, 2.602, 10.137], [1.613, 2.613, 10.145], [5.087, 5.442, 11.887], [1.333, 5.456, 11.961], [4.594, 10.382, 11.991], [1.799, 10.416, 11.995], [4.826, 3.354, 11.991], [1.61, 3.37, 12.023], [1.597, 8.373, 12.03], [4.754, 8.33, 12.023], [6.376, 0.77, 12.49], [3.25, 5.619, 12.669], [6.383, 2.519, 12.84], [3.15, 7.523, 12.907], [3.216, 3.766, 13.018], [6.396, 7.592, 13.029], [6.065, 5.892, 15.052], [6.051, 9.303, 15.055], [2.825, 0.678, 15.501], [6.096, 2.416, 15.268], [2.857, 7.616, 15.401], [2.869, 4.118, 15.506], [0.436, 0.584, 16.821], [0.454, 7.584, 16.758], [0.447, 4.264, 16.812], [4.224, 9.395, 16.779], [4.27, 5.887, 16.816], [4.16, 2.324, 16.848], [1.774, 2.422, 18.254], [1.843, 5.898, 18.252], [1.818, 9.306, 18.256], [5.026, 0.664, 18.633], [4.999, 4.14, 18.591], [5.018, 7.629, 18.59], [1.128, 0.673, 20.014], [1.131, 4.148, 20.029], [1.128, 7.608, 20.034], [3.58, 2.414, 20.023], [3.604, 5.887, 20.047], [3.596, 9.341, 20.04], [6.096, 2.409, 21.472], [6.079, 5.879, 21.422], [6.118, 9.348, 21.5], [2.876, 0.694, 21.822], [2.93, 4.132, 21.8], [2.912, 7.621, 21.816]]}}, {"contact_face": "(100)", "contact_strains_percent": [5.2, -3.3], "area_angstrom2": 66.2, "formula": "Ga61N66Se24Ti29", "electron_barrier_eV": 0.6, "hole_barrier_eV": 2.56, "interface_energy_J_per_m2": 0.07, "rough_electron_barriers_at_the_semiconductors_upper_and_lower_faces_from_the_field_in_its_middle_eV": [0.69, 0.5], "k_mesh": [4, 4, 1], "largest_force_eV_per_angstrom": 0.08, "relaxation_settled": true, "thickest_mixed_layer_angstrom": 0.7, "contact_atoms": 53, "contact_atoms_over_3.6_angstrom_from_the_semiconductors": 30, "structure_from_the_learned_potential": {"lattice_angstrom": [[3.188, 5.194, 0.0], [-9.565, 5.194, 0.0], [-1.261, -0.792, 36.669]], "species": ["Ti", "Ti", "Ti", "Se", "Se", "Se", "Se", "Se", "Se", "Ti", "Ti", "Ti", "Ti", "N", "Ga", "N", "N", "N", "Ti", "N", "Ga", "Ti", "Ga", "Ga", "Ga", "N", "N", "Ga", "N", "N", "N", "N", "N", "N", "Ga", "Ga", "Ga", "Ga", "Ga", "Ga", "Ga", "Ga", "N", "N", "N", "N", "N", "N", "N", "N", "Ga", "Ga", "Ga", "Ga", "Ga", "N", "Ga", "N", "Ga", "N", "Ga", "N", "Ga", "N", "Ga", "N", "Ga", "N", "Ga", "N", "Ga", "N", "Ga", "N", "Ga", "N", "Ga", "N", "Ga", "N", "Ga", "N", "Ga", "N", "Ga", "N", "Ga", "N", "Ga", "N", "Ga", "N", "Ga", "N", "Ga", "N", "Ga", "N", "Ga", "N", "Ga", "N", "Ga", "N", "Ga", "N", "Ga", "N", "Ga", "N", "Ga", "N", "Ga", "N", "Ga", "N", "Ga", "N", "Ga", "Ga", "Ga", "Ga", "N", "N", "N", "N", "N", "N", "N", "Ga", "N", "Ga", "Ga", "Ga", "Ti", "Ga", "Ga", "N", "N", "Ga", "N", "N", "N", "Ti", "Ti", "Ti", "Ti", "Se", "Se", "Se", "Se", "Se", "Se", "Ti", "Ti", "Ti", "Ti", "Ti", "Ti", "Se", "Se", "Se", "Se", "Se", "Se", "Ti", "Ti", "Ti", "Ti", "Ti", "Ti", "Se", "Se", "Se", "Se", "Se", "Se", "Ti", "Ti", "Ti"], "cartesian_positions_angstrom": [[-3.132, 8.365, -16.423], [-0.086, 6.702, -16.38], [-6.478, 10.118, -16.388], [-4.471, 6.484, -15.096], [-1.323, 4.757, -15.121], [1.78, 2.988, -15.097], [-7.614, 4.634, -14.831], [-1.274, 1.285, -14.709], [-4.46, 2.998, -14.649], [-6.379, 6.16, -13.061], [-3.224, 5.433, -13.06], [-0.03, 5.519, -13.018], [-6.304, 10.075, -12.989], [-6.221, 8.084, -12.579], [-1.655, 3.135, -12.143], [-4.883, 5.336, -12.059], [1.544, 4.999, -12.031], [-8.139, 5.981, -12.012], [-4.737, 2.868, -11.985], [-1.593, 6.015, -11.951], [-4.339, 7.959, -11.942], [1.445, 2.89, -11.908], [-7.989, 5.243, -10.131], [-4.795, 5.172, -10.094], [-1.6, 5.247, -10.089], [-4.768, 3.21, -10.079], [-1.592, 3.3, -10.099], [1.572, 5.131, -10.071], [-4.742, 8.473, -10.079], [1.576, 3.15, -10.015], [-6.375, 5.828, -9.225], [-0.038, 0.613, -9.217], [-3.214, 5.843, -9.211], [0.014, 5.838, -9.207], [-3.138, 2.597, -9.186], [-6.326, 7.776, -9.182], [-0.07, 2.569, -9.161], [-3.192, 7.794, -9.139], [-6.379, 5.189, -7.344], [-3.193, 5.181, -7.341], [-6.382, 10.368, -7.34], [-0.002, 5.18, -7.337], [-3.185, 3.228, -7.36], [-6.367, 8.415, -7.362], [-0.009, 3.224, -7.351], [-3.181, 8.43, -7.336], [-7.976, 5.828, -6.454], [-1.597, 5.829, -6.45], [-4.785, 5.831, -6.446], [1.592, 5.825, -6.444], [-7.97, 7.783, -6.435], [-1.586, 7.784, -6.423], [-4.78, 7.786, -6.416], [-1.597, 2.588, -6.416], [-1.594, 5.194, -4.588], [-1.596, 3.239, -4.601], [1.594, 5.189, -4.586], [1.595, 3.234, -4.61], [-4.783, 5.192, -4.587], [-4.781, 3.238, -4.603], [-7.971, 5.196, -4.589], [-4.783, 8.435, -4.601], [-3.188, 2.599, -3.682], [0.0, 5.836, -3.682], [0.0, 2.599, -3.682], [0.0, 0.642, -3.682], [-3.188, 7.792, -3.682], [-3.188, 5.836, -3.682], [-6.377, 7.792, -3.682], [-6.377, 5.836, -3.682], [0.0, 5.196, -1.841], [0.0, 3.239, -1.841], [0.0, 0.002, -1.841], [-6.377, 8.433, -1.841], [-3.188, 5.196, -1.841], [-3.188, 3.239, -1.841], [-6.377, 5.196, -1.841], [-3.188, 8.433, -1.841], [-1.594, 2.599, -0.92], [1.594, 5.836, -0.92], [1.594, 2.599, -0.92], [-7.971, 5.836, -0.92], [-4.783, 2.599, -0.92], [-1.594, 5.836, -0.92], [-4.783, 7.792, -0.92], [-4.783, 5.836, -0.92], [1.594, 5.196, 0.92], [1.594, 3.239, 0.92], [-7.971, 5.196, 0.92], [-4.783, 8.433, 0.92], [-1.594, 5.196, 0.92], [-1.594, 3.239, 0.92], [-4.783, 5.196, 0.92], [-4.783, 3.239, 0.92], [0.0, 2.599, 1.841], [0.0, 0.642, 1.841], [-6.377, 7.792, 1.841], [-6.377, 5.836, 1.841], [-3.188, 2.599, 1.841], [0.0, 5.836, 1.841], [-3.188, 7.792, 1.841], [-3.188, 5.836, 1.841], [0.0, 0.002, 3.682], [-6.377, 8.433, 3.682], [-6.377, 5.196, 3.682], [-3.188, 8.433, 3.682], [0.0, 5.196, 3.682], [0.0, 3.239, 3.682], [-3.188, 5.196, 3.682], [-3.188, 3.239, 3.682], [1.592, 2.609, 4.585], [-7.977, 5.845, 4.576], [-4.779, 7.785, 4.581], [-4.787, 5.83, 4.604], [-1.59, 2.593, 4.589], [1.589, 5.836, 4.614], [-4.781, 2.597, 4.59], [-1.589, 5.837, 4.603], [-7.984, 5.204, 6.383], [-1.536, 5.184, 6.412], [-4.838, 5.178, 6.419], [1.582, 5.226, 6.459], [1.596, 3.271, 6.452], [-1.565, 3.239, 6.461], [-4.791, 3.233, 6.475], [-4.753, 8.44, 6.469], [-6.42, 5.871, 7.264], [-3.188, 5.796, 7.251], [0.009, 0.642, 7.319], [-6.367, 7.814, 7.299], [-0.005, 5.893, 7.383], [0.032, 2.585, 7.354], [-3.18, 7.77, 7.352], [-3.169, 2.648, 7.378], [-3.097, 5.541, 9.131], [-6.84, 5.754, 9.172], [-9.405, 5.346, 9.221], [-3.154, 3.463, 9.199], [0.114, 3.002, 9.275], [-0.078, 5.363, 9.311], [-6.334, 8.007, 9.294], [-3.088, 7.649, 9.358], [-4.986, 5.473, 9.854], [-4.868, 3.526, 10.205], [-1.505, 3.213, 10.252], [1.737, 3.498, 10.348], [-4.822, 7.376, 10.418], [-3.577, 2.14, 12.012], [-6.829, 3.952, 12.078], [-0.411, 0.442, 12.036], [-3.491, 5.635, 12.409], [-6.783, 7.334, 12.388], [-0.378, 3.893, 12.452], [-1.349, 5.89, 13.811], [-4.53, 7.551, 13.803], [1.888, 4.124, 13.798], [-4.794, 3.69, 13.681], [-1.606, 1.938, 13.691], [-8.091, 5.428, 13.713], [-2.584, 3.903, 15.221], [-5.795, 5.629, 15.218], [0.593, 2.169, 15.245], [0.634, 5.635, 15.537], [-2.56, 7.384, 15.536], [-5.757, 9.089, 15.551], [-1.358, 2.435, 16.956], [-4.529, 4.171, 16.939], [-7.718, 5.899, 16.962], [-1.601, 5.398, 17.009], [-4.795, 7.118, 17.015], [1.57, 3.661, 17.036], [-0.404, 7.389, 18.43], [-3.566, 9.125, 18.427], [2.788, 5.65, 18.448], [-0.381, 3.936, 18.749], [-3.539, 5.648, 18.734], [-6.72, 7.396, 18.753], [-1.625, 1.966, 20.171], [-4.838, 3.688, 20.187], [-7.986, 5.485, 20.17]]}, "structure_relaxed_in_r2scan": {"lattice_angstrom": [[3.188, 5.194, 0.0], [-9.565, 5.194, 0.0], [-1.249, -0.754, 36.582]], "species": ["Ti", "Ti", "Ti", "Se", "Se", "Se", "Se", "Se", "Se", "Ti", "Ti", "Ti", "Ti", "N", "Ga", "N", "N", "N", "Ti", "N", "Ga", "Ti", "Ga", "Ga", "Ga", "N", "N", "Ga", "N", "N", "N", "N", "N", "N", "Ga", "Ga", "Ga", "Ga", "Ga", "Ga", "Ga", "Ga", "N", "N", "N", "N", "N", "N", "N", "N", "Ga", "Ga", "Ga", "Ga", "Ga", "N", "Ga", "N", "Ga", "N", "Ga", "N", "Ga", "N", "Ga", "N", "Ga", "N", "Ga", "N", "Ga", "N", "Ga", "N", "Ga", "N", "Ga", "N", "Ga", "N", "Ga", "N", "Ga", "N", "Ga", "N", "Ga", "N", "Ga", "N", "Ga", "N", "Ga", "N", "Ga", "N", "Ga", "N", "Ga", "N", "Ga", "N", "Ga", "N", "Ga", "N", "Ga", "N", "Ga", "N", "Ga", "N", "Ga", "N", "Ga", "N", "Ga", "N", "Ga", "Ga", "Ga", "Ga", "N", "N", "N", "N", "N", "N", "N", "Ga", "N", "Ga", "Ga", "Ga", "Ti", "Ga", "Ga", "N", "N", "Ga", "N", "N", "N", "Ti", "Ti", "Ti", "Ti", "Se", "Se", "Se", "Se", "Se", "Se", "Ti", "Ti", "Ti", "Ti", "Ti", "Ti", "Se", "Se", "Se", "Se", "Se", "Se", "Ti", "Ti", "Ti", "Ti", "Ti", "Ti", "Se", "Se", "Se", "Se", "Se", "Se", "Ti", "Ti", "Ti"], "cartesian_positions_angstrom": [[-3.162, 8.392, -16.365], [-0.111, 6.725, -16.345], [-6.476, 10.134, -16.347], [-4.511, 6.502, -15.045], [-1.33, 4.757, -15.033], [1.752, 3.004, -15.007], [-7.631, 4.69, -14.782], [-1.278, 1.297, -14.711], [-4.457, 3.02, -14.595], [-6.386, 6.209, -12.993], [-3.23, 5.402, -13.038], [-0.024, 5.736, -13.02], [-6.326, 10.104, -12.936], [-6.163, 8.134, -12.544], [-1.743, 3.027, -12.094], [-4.92, 5.294, -12.049], [1.449, 5.043, -12.042], [-8.19, 5.996, -11.959], [-4.704, 2.937, -11.994], [-1.686, 6.034, -11.98], [-4.296, 8.076, -11.963], [1.481, 2.918, -11.949], [-7.994, 5.266, -10.122], [-4.793, 5.179, -10.1], [-1.614, 5.256, -10.131], [-4.754, 3.223, -10.053], [-1.589, 3.309, -10.059], [1.563, 5.136, -10.086], [-4.734, 8.502, -10.055], [1.591, 3.175, -10.009], [-6.372, 5.851, -9.211], [-0.049, 0.635, -9.2], [-3.212, 5.864, -9.204], [-0.002, 5.849, -9.21], [-3.141, 2.607, -9.177], [-6.323, 7.8, -9.193], [-0.048, 2.587, -9.174], [-3.183, 7.812, -9.15], [-6.377, 5.201, -7.357], [-3.192, 5.192, -7.359], [-6.386, 10.38, -7.352], [-0.008, 5.188, -7.359], [-3.185, 3.239, -7.334], [-6.368, 8.429, -7.343], [-0.004, 3.234, -7.334], [-3.176, 8.442, -7.32], [-7.976, 5.838, -6.451], [-1.598, 5.839, -6.448], [-4.782, 5.842, -6.444], [1.586, 5.835, -6.443], [-7.969, 7.794, -6.436], [-1.586, 7.795, -6.42], [-4.778, 7.798, -6.423], [-1.594, 2.599, -6.419], [-1.595, 5.198, -4.6], [-1.594, 3.244, -4.588], [1.593, 5.195, -4.599], [1.595, 3.241, -4.596], [-4.783, 5.198, -4.599], [-4.782, 3.244, -4.587], [-7.971, 5.2, -4.602], [-4.782, 8.439, -4.59], [-3.188, 2.599, -3.682], [0.0, 5.836, -3.682], [0.0, 2.599, -3.682], [0.0, 0.642, -3.682], [-3.188, 7.792, -3.682], [-3.188, 5.836, -3.682], [-6.377, 7.792, -3.682], [-6.377, 5.836, -3.682], [0.0, 5.196, -1.841], [0.0, 3.239, -1.841], [0.0, 0.002, -1.841], [-6.377, 8.433, -1.841], [-3.188, 5.196, -1.841], [-3.188, 3.239, -1.841], [-6.377, 5.196, -1.841], [-3.188, 8.433, -1.841], [-1.594, 2.599, -0.92], [1.594, 5.836, -0.92], [1.594, 2.599, -0.92], [-7.971, 5.836, -0.92], [-4.783, 2.599, -0.92], [-1.594, 5.836, -0.92], [-4.783, 7.792, -0.92], [-4.783, 5.836, -0.92], [1.594, 5.196, 0.92], [1.594, 3.239, 0.92], [-7.971, 5.196, 0.92], [-4.783, 8.433, 0.92], [-1.594, 5.196, 0.92], [-1.594, 3.239, 0.92], [-4.783, 5.196, 0.92], [-4.783, 3.239, 0.92], [0.0, 2.599, 1.841], [0.0, 0.642, 1.841], [-6.377, 7.792, 1.841], [-6.377, 5.836, 1.841], [-3.188, 2.599, 1.841], [0.0, 5.836, 1.841], [-3.188, 7.792, 1.841], [-3.188, 5.836, 1.841], [0.0, 0.002, 3.682], [-6.377, 8.433, 3.682], [-6.377, 5.196, 3.682], [-3.188, 8.433, 3.682], [0.0, 5.196, 3.682], [0.0, 3.239, 3.682], [-3.188, 5.196, 3.682], [-3.188, 3.239, 3.682], [1.592, 2.613, 4.603], [-7.975, 5.85, 4.554], [-4.779, 7.782, 4.596], [-4.784, 5.83, 4.587], [-1.59, 2.592, 4.606], [1.59, 5.836, 4.596], [-4.78, 2.593, 4.603], [-1.594, 5.836, 4.585], [-7.977, 5.21, 6.375], [-1.551, 5.185, 6.417], [-4.831, 5.17, 6.424], [1.58, 5.235, 6.468], [1.604, 3.28, 6.449], [-1.57, 3.24, 6.454], [-4.792, 3.226, 6.466], [-4.751, 8.446, 6.45], [-6.411, 5.872, 7.239], [-3.199, 5.779, 7.257], [0.017, 0.668, 7.285], [-6.36, 7.809, 7.306], [-0.015, 5.875, 7.363], [0.034, 2.612, 7.377], [-3.184, 7.744, 7.354], [-3.173, 2.628, 7.388], [-3.119, 5.485, 9.163], [-6.845, 5.761, 9.176], [-9.342, 5.315, 9.181], [-3.096, 3.418, 9.21], [0.101, 3.093, 9.279], [-0.185, 5.368, 9.347], [-6.327, 7.978, 9.272], [-3.093, 7.668, 9.322], [-5.034, 5.424, 9.851], [-4.893, 3.502, 10.166], [-1.522, 2.936, 10.268], [1.76, 3.689, 10.324], [-4.818, 7.349, 10.351], [-3.608, 2.226, 12.054], [-6.832, 3.966, 12.055], [-0.445, 0.537, 11.978], [-3.497, 5.705, 12.368], [-6.776, 7.413, 12.344], [-0.402, 3.976, 12.366], [-1.337, 5.934, 13.803], [-4.543, 7.603, 13.779], [1.872, 4.191, 13.753], [-4.817, 3.766, 13.678], [-1.632, 2.038, 13.695], [-8.079, 5.496, 13.673], [-2.606, 3.971, 15.199], [-5.813, 5.693, 15.191], [0.583, 2.23, 15.194], [0.625, 5.691, 15.512], [-2.581, 7.446, 15.518], [-5.771, 9.16, 15.506], [-1.334, 2.525, 16.917], [-4.522, 4.262, 16.916], [-7.708, 5.984, 16.926], [-1.624, 5.435, 16.997], [-4.828, 7.175, 16.996], [1.558, 3.701, 16.995], [-0.398, 7.457, 18.385], [-3.575, 9.197, 18.402], [2.797, 5.716, 18.409], [-0.369, 3.996, 18.726], [-3.547, 5.72, 18.717], [-6.725, 7.465, 18.726], [-1.643, 2.033, 20.117], [-4.835, 3.745, 20.154], [-7.994, 5.561, 20.141]]}}], "notes_on_the_results": {"known_limit": "This design's search didn't favour stoichiometric faces.", "notes": ["in cell 2 one or more of the contact's atoms have at least four N neighbours, as in their nitride, which the mixed layer's thickness can miss; the barrier is that of this reacted interface", "in cell 1 the two interfaces together hold much more N than the semiconductor's formula gives, as the search could add and remove atoms; a real contact with less N to draw on could have another barrier", "the chemical potentials given are in the middle of the range that the two crystals allow; the search could add or remove atoms at those, as if from a reservoir, and the interface energy includes what that gained; had the two crystals been their only source, with pure elements left over, the same cells would give about 1.1 J/m², or less if those elements reacted in turn"]}, "run_times": ["structure search with the learned potential PET-MAD, 4 runs (180 to 184 atoms): 678 to 835 s each on 16 vCPUs (AMD EPYC, Intel Xeon).", "r²SCAN relaxation in our DFT code, 2 runs (180 to 184 atoms): 263 to 370 s each on 16 vCPUs (AMD EPYC).", "r²SCAN single point in our DFT code (184 atoms): 1,642 s on 16 vCPUs (Intel Xeon).", "r²SCAN single point in our DFT code (180 atoms): 258 s on 16 vCPUs (AMD EPYC)."]}